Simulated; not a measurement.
{"formula": "Cs2NaPrF6", "space_group": "Fm-3m", "property": "relaxed structure and formation energy", "method": {"name": "r²SCAN", "program": "our DFT code", "known_error": "On compounds of trivalent lanthanides with 4f in the core in our tests, it missed measured volumes by 1.5% and five formation enthalpies by 0.1 eV per atom on average. Its competing phases and elements may have used any of our builds. Put on one zero, their energies agreed within 0.13 meV per atom in nine of ten, but about one magnetic run in fifty ended in another state."}, "notes": ["A learned potential took the relaxation's first steps, and DFT finished it. No distortion of lower symmetry was looked for, except any that an order of spins or orbitals brings, so the crystal may be unstable against one.", "The hull is built from a list of measured and predicted phases of these elements, in the same method. Most of those were relaxed by a learned potential and then loosely by DFT, which in a few left the potential's cell as it was.", "The formation energy is relative to bcc Cs, bcc Na, double hcp Pr and F₂ molecules.", "Our list of phases has no other structure of this formula, so none was compared.", "The relaxed crystal is itself among the listed phases, one from the Materials Project.", "Pr is calculated as trivalent, with its 4f electrons held in the core, so their moment and levels are left out. Its PAW file is pslibrary's, regenerated with an added f projector that was set by agreement with VASP.", "The gap in r²SCAN is usually too narrow, unless a real 4f level lies inside it."], "structure": {"cell": {"a": 9.222}, "sites": [["Cs", "8c", 0.25, 0.25, 0.25], ["Na", "4a", 0, 0, 0], ["Pr", "4b", 0.5, 0.5, 0.5], ["F", "24e", 0.2504, 0, 0]], "relaxed_in": "r²SCAN", "before_relaxation": {"source": "a calculated one from the Materials Project", "space_group": "Fm-3m", "cell": {"a": 9.39}, "sites": [["Cs", "8c", 0.25, 0.25, 0.25], ["Na", "4a", 0, 0, 0], ["Pr", "4b", 0.5, 0.5, 0.5], ["F", "24e", 0.2538, 0, 0]]}}, "values": {"formation_energy_eV_per_atom": -3.502, "energy_above_hull_meV_per_atom": 23, "band_gap_eV": 7.69, "gap_is_direct": false, "least_direct_gap_eV": 7.73, "density_g_per_cm3": 4.61, "volume_Å3_per_atom": 19.6, "magnetic_order_without_4f_moments": "none", "dimensions_of_bonding": 3, "is_polar": false, "nearest_neighbours_Å": {"Pr–F": 2.3, "Na–F": 2.31, "Cs–F": 3.26}, "neighbours": {"Cs": "12 F at 3.26 Å [CsF₁₂ cuboctahedron]", "Na": "6 F at 2.31 Å [NaF₆ octahedron]", "Pr": "6 F at 2.30 Å [PrF₆ octahedron]", "F": "1 Pr at 2.30 Å, 1 Na at 2.31 Å and 4 Cs at 3.26 Å"}, "shortest_distances_of_other_pairs_Å": {"Cs–Na": 3.99, "Cs–Pr": 3.99}, "lowest_mixture_of_other_formulas": [{"formula": "Cs2PrF5", "space_group": "Pnma", "share_of_atoms": 0.8, "formation_energy_eV_per_atom": -3.669, "structure_is_from": "Alexandria"}, {"formula": "NaF", "space_group": "Fm-3m", "share_of_atoms": 0.2, "formation_energy_eV_per_atom": -2.951, "structure_is_from": "the Materials Project"}], "energy_above_that_mixture_meV_per_atom": 23}, "notes_on_the_results": {"notes": ["Through its 6 F, Na shares corners with 6 Pr. Through its 6 F, Pr shares corners with 6 Na. That count leaves out Cs.", "Holding 4f in the core leaves false steps in formation energy from one lanthanide to the next. The energy above the hull mostly cancels these steps. A frozen 4f shell overstates the lanthanides' contraction. In our r²SCAN tests against measured cells, insulators' volumes were typically 2% too large with Pr or Nd and 1 to 2% too small with Dy to Tm, against 0.5% too large with Y, La or Lu. Pr's filled 4f level can really lie above the anions' bands, and narrow the gap greatly. Pr₂O₃'s measured optical gap is 3.9 eV (quoted by Boust et al., arXiv:2110.00400), while in our test HSE06 gave 5.3 with Pr's 4f shell frozen.", "No moments survive from a start with parallel spins.", "The band gap is indirect, from a point near k = (0.95, 0.24, 0.24) to Γ. The least direct gap lies at Γ. Here k is in the reciprocal axes of the conventional cell."]}, "run_times": {"relaxation_and_ground_state": ["The learned potential PET-OMat, first guess at the structure, which DFT may not use (10 atoms): 11 s on 4 vCPUs (AMD EPYC).", "Our DFT code, r²SCAN single point, 2 runs (10 atoms): 9 s (6×6×6 k-mesh) and 11 s (4×4×4 k-mesh, spin-polarised) on 4 vCPUs (Intel Xeon).", "Our DFT code, r²SCAN relaxation (10 atoms, 4×4×4 k-mesh, 5 steps): 11 s on 4 vCPUs (Intel Xeon).", "Our DFT code, r²SCAN single point with band energies, 2 runs (10 atoms, 4×4×4 k-mesh): 9 s (bands at 13 k-points) and 10 s (bands at 33 k-points) on 4 vCPUs (Intel Xeon).", "Together these used 4.1 vCPU-minutes."]}}